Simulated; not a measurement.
{"series": "on several surfaces: first SiMe₃(NMe₂) binds at X–H and loses NMe₂ as HNMe₂; and in this step [AlMe₂(OiPr)]₂ displaces the grafted silyl group, which leaves with Me", "what_changes": "the surface", "about": "These values are gathered from the members' own records, and the series may have further members that aren't given here. A pair of members is compared in the methods that have both. The methods disagree on it if two put it in opposite orders, each by more than any stated margin, and it's otherwise too close to tell if one is within that margin. Signs are counted likewise. A percentage is null where the mean size is within the margin. Agreement between methods doesn't show that they're right.", "quantities": [{"quantity": "the largest rise on the whole way from the reactants to the products, any desorption included, in eV", "methods_and_checks": ["Plane-wave PAW DFT on slabs in the DFT code, with no zero-point terms. A learned potential proposed the structures, r²SCAN+rVV10 converged them, and any other method is a single point on those. This sort of step hasn't been checked against measurements. Where 17 of our saddles' energies from the gas were set against experiments, mostly for small molecules on silicon and metals, r²SCAN+rVV10 was off by 0.38 eV on average (70% of their mean size), and too low in 16. On the same structures the error was 0.30 eV (55%) in rev-vdW-DF2, 0.28 eV (51%) in RPBE. RPBE has no dispersion term, so can put a state that dispersion binds, as it does a large adsorbed molecule, far too high. The methods' agreement is therefore also counted without it."], "members": [{"member": "hydroxylated α-Al₂O₃(0001), with 15.3 bridging OH per nm²", "r²SCAN+rVV10": 3.92, "HSE06-D3(BJ)": 3.95, "rev-vdW-DF2": 3.72, "RPBE": 4.44, "ωB97M-V": 4.06}, {"member": "α-cristobalite SiO₂(101) with 4.9 single silanols per nm²", "r²SCAN+rVV10": 2.96, "HSE06-D3(BJ)": 3.06, "rev-vdW-DF2": 2.83, "RPBE": 3.45, "ωB97M-V": 2.98}], "agreement": {"margin": 0.03, "all methods but RPBE": {"on_each_member's_sign": {"agree": 2, "disagree": 0}, "on_each_pair's_order": {"agree": 1, "disagree": 0}}, "all methods": {"on_each_member's_sign": {"agree": 2, "disagree": 0}, "on_each_pair's_order": {"agree": 1, "disagree": 0}}, "HSE06-D3(BJ) against r²SCAN+rVV10": {"on_each_member's_sign": {"agree": 2, "disagree": 0}, "on_each_pair's_order": {"agree": 1, "disagree": 0}, "mean_difference": 0.065, "mean_absolute_difference_as_percent_of_the_mean_size": 1.9, "mean_absolute_difference_in_changes_between_members_as_percent_of_their_mean_size": 7.3}, "rev-vdW-DF2 against r²SCAN+rVV10": {"on_each_member's_sign": {"agree": 2, "disagree": 0}, "on_each_pair's_order": {"agree": 1, "disagree": 0}, "mean_difference": -0.165, "mean_absolute_difference_as_percent_of_the_mean_size": 4.8, "mean_absolute_difference_in_changes_between_members_as_percent_of_their_mean_size": 7.3}, "ωB97M-V against r²SCAN+rVV10": {"on_each_member's_sign": {"agree": 2, "disagree": 0}, "on_each_pair's_order": {"agree": 1, "disagree": 0}, "mean_difference": 0.08, "mean_absolute_difference_as_percent_of_the_mean_size": 2.3, "mean_absolute_difference_in_changes_between_members_as_percent_of_their_mean_size": 12.5}, "RPBE against r²SCAN+rVV10": {"on_each_member's_sign": {"agree": 2, "disagree": 0}, "on_each_pair's_order": {"agree": 1, "disagree": 0}, "mean_difference": 0.505, "mean_absolute_difference_as_percent_of_the_mean_size": 14.7, "mean_absolute_difference_in_changes_between_members_as_percent_of_their_mean_size": 3.1}}}, {"quantity": "the adsorption energy, in eV", "methods_and_checks": ["Plane-wave PAW DFT on slabs in the DFT code, with no zero-point terms. A learned potential proposed the structures, r²SCAN+rVV10 converged them, and any other method is a single point on those. This sort of step hasn't been checked against measurements. Where 17 of our saddles' energies from the gas were set against experiments, mostly for small molecules on silicon and metals, r²SCAN+rVV10 was off by 0.38 eV on average (70% of their mean size), and too low in 16. On the same structures the error was 0.30 eV (55%) in rev-vdW-DF2, 0.28 eV (51%) in RPBE. RPBE has no dispersion term, so can put a state that dispersion binds, as it does a large adsorbed molecule, far too high. The methods' agreement is therefore also counted without it."], "members": [{"member": "hydroxylated α-Al₂O₃(0001), with 15.3 bridging OH per nm²", "r²SCAN+rVV10": -1.01, "HSE06-D3(BJ)": -1.15, "rev-vdW-DF2": -0.9, "RPBE": 0.49, "ωB97M-V": -1.11}, {"member": "α-cristobalite SiO₂(101) with 4.9 single silanols per nm²", "r²SCAN+rVV10": -0.95, "HSE06-D3(BJ)": -1.02, "rev-vdW-DF2": -0.82, "RPBE": 0.5, "ωB97M-V": -1.0}], "agreement": {"margin": 0.03, "all methods but RPBE": {"on_each_member's_sign": {"agree": 2, "disagree": 0}, "on_each_pair's_order": {"agree": 1, "disagree": 0}}, "all methods": {"on_each_member's_sign": {"agree": 0, "disagree": 2}, "on_each_pair's_order": {"agree": 0, "disagree": 0, "too_close_to_tell": 1}}, "HSE06-D3(BJ) against r²SCAN+rVV10": {"on_each_member's_sign": {"agree": 2, "disagree": 0}, "on_each_pair's_order": {"agree": 1, "disagree": 0}, "mean_difference": -0.105, "mean_absolute_difference_as_percent_of_the_mean_size": 10.7, "mean_absolute_difference_in_changes_between_members_as_percent_of_their_mean_size": 116.7}, "rev-vdW-DF2 against r²SCAN+rVV10": {"on_each_member's_sign": {"agree": 2, "disagree": 0}, "on_each_pair's_order": {"agree": 1, "disagree": 0}, "mean_difference": 0.12, "mean_absolute_difference_as_percent_of_the_mean_size": 12.2, "mean_absolute_difference_in_changes_between_members_as_percent_of_their_mean_size": 33.3}, "ωB97M-V against r²SCAN+rVV10": {"on_each_member's_sign": {"agree": 2, "disagree": 0}, "on_each_pair's_order": {"agree": 1, "disagree": 0}, "mean_difference": -0.075, "mean_absolute_difference_as_percent_of_the_mean_size": 7.7, "mean_absolute_difference_in_changes_between_members_as_percent_of_their_mean_size": 83.3}, "RPBE against r²SCAN+rVV10": {"on_each_member's_sign": {"agree": 0, "disagree": 2}, "on_each_pair's_order": {"agree": 0, "disagree": 0, "too_close_to_tell": 1}, "mean_difference": 1.48, "mean_absolute_difference_as_percent_of_the_mean_size": 150.5, "mean_absolute_difference_in_changes_between_members_as_percent_of_their_mean_size": 83.3}}}, {"quantity": "the reaction energy, in eV", "methods_and_checks": ["Plane-wave PAW DFT on slabs in the DFT code, with no zero-point terms. A learned potential proposed the structures, r²SCAN+rVV10 converged them, and any other method is a single point on those. This sort of step hasn't been checked against measurements. Where 17 of our saddles' energies from the gas were set against experiments, mostly for small molecules on silicon and metals, r²SCAN+rVV10 was off by 0.38 eV on average (70% of their mean size), and too low in 16. On the same structures the error was 0.30 eV (55%) in rev-vdW-DF2, 0.28 eV (51%) in RPBE. RPBE has no dispersion term, so can put a state that dispersion binds, as it does a large adsorbed molecule, far too high. The methods' agreement is therefore also counted without it."], "members": [{"member": "hydroxylated α-Al₂O₃(0001), with 15.3 bridging OH per nm²", "r²SCAN+rVV10": -1.4, "HSE06-D3(BJ)": -1.5, "rev-vdW-DF2": -1.26, "RPBE": -0.22, "ωB97M-V": -1.44}, {"member": "α-cristobalite SiO₂(101) with 4.9 single silanols per nm²", "r²SCAN+rVV10": -1.07, "HSE06-D3(BJ)": -1.1, "rev-vdW-DF2": -0.99, "RPBE": -0.36, "ωB97M-V": -1.07}], "agreement": {"margin": 0.03, "all methods but RPBE": {"on_each_member's_sign": {"agree": 2, "disagree": 0}, "on_each_pair's_order": {"agree": 1, "disagree": 0}}, "all methods": {"on_each_member's_sign": {"agree": 2, "disagree": 0}, "on_each_pair's_order": {"agree": 0, "disagree": 1}}, "HSE06-D3(BJ) against r²SCAN+rVV10": {"on_each_member's_sign": {"agree": 2, "disagree": 0}, "on_each_pair's_order": {"agree": 1, "disagree": 0}, "mean_difference": -0.065, "mean_absolute_difference_as_percent_of_the_mean_size": 5.3, "mean_absolute_difference_in_changes_between_members_as_percent_of_their_mean_size": 21.2}, "rev-vdW-DF2 against r²SCAN+rVV10": {"on_each_member's_sign": {"agree": 2, "disagree": 0}, "on_each_pair's_order": {"agree": 1, "disagree": 0}, "mean_difference": 0.11, "mean_absolute_difference_as_percent_of_the_mean_size": 8.9, "mean_absolute_difference_in_changes_between_members_as_percent_of_their_mean_size": 18.2}, "ωB97M-V against r²SCAN+rVV10": {"on_each_member's_sign": {"agree": 2, "disagree": 0}, "on_each_pair's_order": {"agree": 1, "disagree": 0}, "mean_difference": -0.02, "mean_absolute_difference_as_percent_of_the_mean_size": 1.6, "mean_absolute_difference_in_changes_between_members_as_percent_of_their_mean_size": 12.1}, "RPBE against r²SCAN+rVV10": {"on_each_member's_sign": {"agree": 2, "disagree": 0}, "on_each_pair's_order": {"agree": 0, "disagree": 1}, "mean_difference": 0.945, "mean_absolute_difference_as_percent_of_the_mean_size": 76.5, "mean_absolute_difference_in_changes_between_members_as_percent_of_their_mean_size": 142.4}}}]}